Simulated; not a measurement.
{"material": "amorphous SiO₂/largely crystalline HfO₂ with an oxide layer of 50% Al and 50% Ge", "family": "dipole layers between amorphous silica and largely crystalline hafnia", "design": {"dopant": "Ge", "codopant": "Al", "share": 50}, "added_cations_1e14_per_cm2": {"Al": 3.63, "Ge": 3.63}, "method": "Learned potentials made this structure. NEP89 quenched the two films, and PET-MAD relaxed them, and then, with every mass set to 25 u, melted the middle of the stack at 5000 K, held it at 3200 K for 4.5 ps, cooled it to 1400 K in 9 ps and then to 100 K, and relaxed it. r²SCAN at 500 eV (PAW, Γ point, dipole correction) then relaxed it for up to 12 steps, towards 0.12 eV/Å. Atoms tagged 0 stayed where the potentials put them, and those tagged 2 moved as one body. The undoped stacks' and crystalline oxides' values were calculated beforehand in the DFT code, with the same PAW files. A threshold shift is the vacuum step of a blank, which is the same stack with a layer of HfO₂, less this stack's.", "check_against_measurements": "This method missed its check: for six elements, differences between mean shifts were 0.32 V off, where 0.25 was allowed and predicting no change gives 0.44. That supports a large change's direction, and not its size. The other quantities are unchecked. Measured with Al alone, in other stacks: +40 mV for each 10¹⁴/cm² (Suarez-Segovia et al., IEEE Electron Device Letters), and +0.12 V for 0.56 nm of its oxide (Zheng et al., IEEE Transactions on Electron Devices, 2022). No measured shift was compared for Ge.", "limits": "There is no silicon channel, gate metal or fixed charge, and the layer was put at the interface by hand. The potentials have no explicit long-range electrostatics. PET-MAD's energies favour large dipoles more than r²SCAN's do, so it probably exaggerates differences between layers. The slab's free faces can set its gap. The melt's height is fixed by an assumed volume for each oxide, which the added thickness mostly repeats.", "note": "This is one small glass. Its step scatters from glass to glass by 0.6 to 1.2 V, depending on the layer, so only the mean of many is a prediction. A state's shares are as the DFT code divides it among the atoms, and another division would give other shares.", "zero_of_the_shifts": "The blank only adds HfO₂ to HfO₂, which should shift nothing, yet its vacuum step lies 0.26 ± 0.05 V from that of the stack with no layer, for an unknown cause. So the zero of these shifts is unsure by about that much, and those from the blank were mostly more negative than the measured ones.", "threshold_shift_of_all_cells_V": {"mean": 0.237, "standard_error": 0.084, "cells": 124, "mean_from_the_stack_with_no_layer": 0.502}, "r2SCAN": {"vacuum_step_hafnia_less_silica_eV": -2.171, "slab_gap_eV": 4.059, "highest_filled_state_shares": {"O": 0.96, "Si": 0.03, "Hf": 0.0, "Ge": 0.0, "Al": 0.01}, "lowest_empty_state_shares": {"O": 0.48, "Si": 0.01, "Hf": 0.37, "Ge": 0.12, "Al": 0.02}, "threshold_shift_V": 0.491, "largest_force_left_eV_per_angstrom": 0.113, "dopants": {"Al": {"effective_coordination_number": 3.99, "oxygen_bond_angstrom": 1.795, "share_of_its_oxygens_on_Si": 0.33, "share_of_its_oxygens_on_Hf": 0.6}, "Ge": {"effective_coordination_number": 3.96, "oxygen_bond_angstrom": 1.75, "share_of_its_oxygens_on_Si": 0.56, "share_of_its_oxygens_on_Hf": 0.38}}, "Si_O_Si_bridges": 38, "oxygens_on_one_Si": 20, "O_O_bonds": 0}, "structure_from_the_learned_potentials": {"cell_angstrom": [10.5, 10.5, 29.0], "elements": "O O Si O O Si O Si Si O O O Si O O O O O O O O O O Si O O O O O Si Si O Si Si O O O O Si O O O O Si Si O Si Si Si O O Si Si O Si O O O Si O O O Si O Si O O Si O O O Si O O Hf O O O Hf O Hf O O O O O O Hf O O Hf O O O O O Hf O Hf O Hf O Hf O Hf Hf O Hf Hf Hf O Hf O O Hf O O Hf O Hf O Hf O O O O O O O O Hf Hf O Hf O O O O Hf O Hf O O O O O O O O Ge O O Al O O Ge O O Ge Al Ge O Al Al O O", "tags": "1011100100000111101111000110011001011110001000101000001011010010000110101212212112111221121111211222112222122221212121221122122111121112222112121111111111111111111111", "positions_angstrom": [[6.866, 7.522, 11.516], [4.267, 9.809, 8.842], [3.666, 0.693, 15.229], [9.685, 5.904, 14.196], [0.531, 0.745, 15.501], [1.011, 0.326, 6.795], [6.202, 9.382, 6.922], [6.449, 1.974, 12.73], [4.406, 6.244, 7.263], [1.91, 1.123, 5.693], [3.037, 5.492, 7.654], [6.726, 3.792, 5.234], [10.164, 8.204, 6.682], [2.196, 8.856, 10.367], [10.329, 2.974, 13.96], [5.228, 3.58, 16.661], [7.663, 2.423, 11.719], [7.624, 4.59, 7.652], [3.041, 0.948, 10.22], [4.873, 9.828, 11.41], [1.018, 4.602, 11.993], [5.014, 2.158, 11.968], [8.337, 10.475, 7.912], [10.288, 6.881, 9.223], [7.386, 8.302, 8.96], [2.07, 4.131, 9.507], [8.485, 9.605, 11.088], [5.408, 3.419, 7.516], [9.9, 5.67, 8.217], [2.208, 7.787, 11.659], [4.428, 9.403, 12.9], [10.489, 1.35, 7.5], [3.357, 1.663, 6.22], [1.825, 5.215, 10.739], [8.288, 2.269, 6.58], [1.084, 6.463, 9.992], [9.402, 0.628, 13.54], [0.491, 0.642, 20.08], [7.95, 8.165, 10.476], [9.252, 4.658, 5.73], [2.946, 2.609, 7.501], [0.332, 9.541, 6.069], [2.922, 6.298, 11.385], [2.288, 4.052, 7.829], [7.985, 3.82, 6.262], [8.599, 2.178, 9.216], [7.29, 2.371, 10.147], [4.647, 9.438, 7.301], [2.74, 10.044, 9.404], [0.233, 6.815, 6.047], [1.908, 10.267, 8.019], [6.268, 4.406, 8.505], [8.918, 1.454, 7.818], [4.84, 5.424, 5.898], [3.683, 3.083, 16.48], [10.433, 8.205, 8.296], [0.351, 8.264, 15.595], [6.572, 3.823, 9.939], [7.622, 9.087, 7.575], [9.157, 7.105, 10.351], [4.16, 0.255, 6.448], [5.475, 5.844, 8.472], [9.953, 1.618, 14.719], [4.175, 7.852, 7.054], [10.364, 5.351, 6.685], [8.543, 8.26, 6.522], [1.026, 4.237, 6.828], [6.813, 7.647, 13.134], [5.539, 8.497, 13.639], [4.233, 2.712, 5.304], [6.177, 1.231, 9.739], [5.255, 3.833, 5.919], [0.888, 7.752, 19.95], [6.866, 0.734, 23.706], [7.016, 2.293, 19.713], [6.869, 4.233, 23.716], [1.614, 0.732, 23.706], [8.289, 0.558, 19.912], [2.91, 9.474, 23.337], [8.781, 9.788, 17.647], [7.353, 9.219, 19.743], [9.636, 2.481, 21.947], [4.929, 0.902, 16.23], [8.983, 2.041, 16.08], [3.662, 9.171, 18.603], [9.307, 7.733, 23.758], [6.914, 5.98, 21.754], [6.789, 2.179, 16.004], [5.875, 4.001, 19.783], [6.911, 9.483, 21.749], [1.812, 5.886, 19.672], [0.564, 2.372, 18.065], [2.995, 0.812, 19.743], [3.641, 6.56, 19.145], [6.915, 2.49, 21.752], [3.129, 4.647, 16.721], [9.523, 3.8, 17.26], [1.662, 5.978, 21.754], [2.913, 2.477, 23.34], [6.866, 7.734, 23.708], [9.84, 7.765, 17.771], [3.066, 4.217, 19.494], [8.162, 9.48, 23.333], [4.382, 9.476, 21.947], [0.248, 0.731, 22.233], [8.163, 2.479, 23.337], [5.659, 0.686, 20.102], [8.163, 5.98, 23.339], [2.911, 5.975, 23.342], [0.248, 7.73, 22.233], [4.056, 7.727, 23.764], [4.574, 0.546, 18.35], [4.061, 4.226, 23.766], [0.584, 4.276, 20.051], [5.497, 7.728, 22.236], [9.301, 5.853, 17.289], [4.385, 5.978, 21.954], [9.74, 0.892, 18.532], [1.614, 7.727, 23.709], [0.251, 4.231, 22.237], [5.768, 8.004, 20.128], [1.913, 9.572, 19.634], [9.307, 0.728, 23.758], [9.634, 9.482, 21.941], [6.411, 1.618, 17.956], [4.055, 0.722, 23.76], [1.665, 2.487, 21.753], [7.76, 4.152, 16.205], [0.575, 4.136, 16.093], [5.63, 6.508, 17.66], [4.767, 4.921, 18.379], [5.502, 4.23, 22.24], [6.822, 6.285, 13.984], [1.911, 2.582, 19.548], [3.36, 2.248, 17.853], [4.387, 2.48, 21.953], [1.661, 9.478, 21.75], [9.31, 4.228, 23.76], [5.496, 0.728, 22.234], [8.718, 7.874, 19.368], [8.076, 5.966, 15.45], [1.618, 4.23, 23.715], [8.163, 8.514, 13.574], [9.635, 5.98, 21.95], [6.46, 2.703, 14.138], [0.74, 9.628, 17.914], [1.64, 5.931, 14.558], [6.143, 9.31, 17.921], [3.126, 8.49, 12.798], [8.273, 10.092, 12.776], [8.056, 7.817, 16.35], [4.053, 0.23, 13.754], [1.128, 9.774, 16.119], [7.253, 0.182, 15.491], [1.258, 6.488, 17.66], [1.634, 5.473, 16.263], [0.799, 7.704, 12.489], [3.132, 2.284, 15.189], [4.732, 0.936, 10.725], [0.397, 4.564, 13.62], [7.377, 9.428, 16.6], [6.727, 0.378, 12.882], [4.862, 7.796, 18.63], [0.436, 7.276, 14.118], [8.718, 2.789, 18.798], [2.816, 10.068, 15.989]]}, "structure_after_r2SCAN": {"cell_angstrom": [10.5, 10.5, 29.0], "elements": "O O Si O O Si O Si Si O O O Si O O O O O O O O O O Si O O O O O Si Si O Si Si O O O O Si O O O O Si Si O Si Si Si O O Si Si O Si O O O Si O O O Si O Si O O Si O O O Si O O Hf O O O Hf O Hf O O O O O O Hf O O Hf O O O O O Hf O Hf O Hf O Hf O Hf Hf O Hf Hf Hf O Hf O O Hf O O Hf O Hf O Hf O O O O O O O O Hf Hf O Hf O O O O Hf O Hf O O O O O O O O Ge O O Al O O Ge O O Ge Al Ge O Al Al O O", "tags": "1011100100000111101111000110011001011110001000101000001011010010000110101212212112111221121111211222112222122221212121221122122111121112222112121111111111111111111111", "positions_angstrom": [[6.982, 7.378, 11.547], [4.267, 9.809, 8.842], [4.353, 0.495, 15.168], [10.167, 5.67, 14.326], [1.236, 0.362, 15.119], [1.011, 0.326, 6.795], [6.202, 9.382, 6.922], [6.662, 1.855, 12.728], [4.406, 6.244, 7.263], [1.91, 1.123, 5.693], [3.037, 5.492, 7.654], [6.726, 3.792, 5.234], [10.164, 8.204, 6.682], [2.244, 8.826, 10.333], [10.943, 2.624, 13.659], [6.009, 3.366, 16.541], [7.77, 2.354, 11.655], [7.624, 4.59, 7.652], [3.128, 0.865, 10.332], [5.18, 9.686, 11.357], [1.258, 4.589, 12.019], [5.174, 1.973, 12.074], [8.337, 10.475, 7.912], [10.288, 6.881, 9.223], [7.386, 8.302, 8.96], [2.086, 4.084, 9.483], [8.518, 9.537, 11.042], [5.408, 3.419, 7.516], [9.9, 5.67, 8.217], [2.371, 7.719, 11.567], [4.728, 9.161, 12.816], [10.489, 1.35, 7.5], [3.357, 1.663, 6.22], [1.907, 5.194, 10.686], [8.288, 2.269, 6.58], [1.076, 6.416, 9.99], [9.88, 0.343, 13.292], [1.627, 0.432, 19.862], [7.963, 8.11, 10.46], [9.252, 4.658, 5.73], [2.946, 2.609, 7.501], [0.332, 9.541, 6.069], [3.078, 6.265, 11.171], [2.288, 4.052, 7.829], [7.985, 3.82, 6.262], [8.599, 2.178, 9.216], [7.29, 2.364, 10.121], [4.647, 9.438, 7.301], [2.752, 10.046, 9.404], [0.233, 6.815, 6.047], [1.908, 10.267, 8.019], [6.268, 4.406, 8.505], [8.918, 1.454, 7.818], [4.84, 5.424, 5.898], [4.457, 2.906, 16.336], [10.433, 8.205, 8.296], [1.058, 8.036, 15.562], [6.565, 3.814, 9.942], [7.622, 9.087, 7.575], [9.174, 7.066, 10.347], [4.16, 0.255, 6.448], [5.475, 5.844, 8.472], [10.619, 1.269, 14.412], [4.175, 7.852, 7.054], [10.364, 5.351, 6.685], [8.543, 8.26, 6.522], [1.026, 4.237, 6.828], [7.098, 7.453, 13.168], [5.78, 8.259, 13.657], [4.233, 2.712, 5.304], [6.18, 1.228, 9.714], [5.255, 3.833, 5.919], [2.088, 7.43, 19.804], [8.082, 0.422, 23.48], [8.067, 1.97, 19.49], [8.085, 3.921, 23.49], [2.831, 0.42, 23.48], [9.399, 0.338, 19.792], [4.126, 9.162, 23.111], [9.596, 9.665, 17.521], [8.391, 9.021, 19.485], [10.852, 2.17, 21.72], [5.758, 0.612, 15.99], [9.77, 1.786, 15.8], [4.682, 8.812, 18.416], [10.524, 7.422, 23.532], [8.13, 5.668, 21.528], [7.573, 1.919, 15.786], [7.004, 3.736, 19.648], [8.127, 9.172, 21.522], [2.952, 5.578, 19.428], [1.543, 2.146, 17.802], [4.082, 0.493, 19.532], [4.788, 6.234, 18.772], [8.131, 2.178, 21.526], [3.864, 4.424, 16.524], [10.378, 3.504, 16.946], [2.879, 5.666, 21.528], [4.129, 2.166, 23.114], [8.083, 7.423, 23.481], [10.746, 7.397, 17.527], [4.222, 3.901, 19.289], [9.378, 9.168, 23.106], [5.599, 9.164, 21.72], [1.465, 0.42, 22.006], [9.379, 2.168, 23.11], [6.788, 0.305, 19.852], [9.379, 5.669, 23.113], [4.128, 5.664, 23.115], [1.464, 7.419, 22.007], [5.272, 7.416, 23.538], [5.536, 0.226, 18.11], [5.277, 3.914, 23.54], [1.752, 3.98, 19.84], [6.713, 7.416, 22.01], [10.076, 5.517, 17.188], [5.601, 5.666, 21.727], [10.79, 0.631, 18.373], [2.831, 7.416, 23.483], [1.468, 3.919, 22.01], [6.902, 7.67, 19.851], [2.953, 9.262, 19.393], [10.524, 0.416, 23.531], [10.85, 9.17, 21.715], [7.28, 1.412, 17.743], [5.272, 0.411, 23.533], [2.881, 2.176, 21.527], [8.487, 3.819, 16.185], [1.342, 3.934, 15.615], [6.851, 6.157, 17.29], [5.908, 4.588, 18.236], [6.718, 3.918, 22.014], [7.264, 6.134, 14.08], [2.958, 2.278, 19.302], [4.256, 1.955, 17.655], [5.604, 2.168, 21.727], [2.877, 9.167, 21.524], [10.527, 3.917, 23.534], [6.713, 0.416, 22.008], [9.8, 7.7, 19.202], [8.399, 5.744, 15.637], [2.834, 3.918, 23.488], [8.42, 8.372, 13.533], [10.852, 5.669, 21.724], [6.847, 2.629, 14.108], [1.592, 9.367, 17.786], [2.307, 5.93, 14.392], [7.055, 9.013, 17.655], [3.393, 8.318, 12.679], [8.525, 9.951, 12.747], [8.998, 7.616, 16.212], [4.354, -0.03, 13.682], [1.893, 9.539, 15.972], [8.095, -0.051, 15.278], [2.092, 6.156, 17.486], [2.426, 5.267, 15.978], [1.022, 7.627, 12.475], [3.886, 2.084, 15.089], [4.836, 0.813, 10.776], [0.805, 4.306, 13.671], [8.322, 9.222, 16.384], [7.015, 0.288, 12.97], [5.993, 7.508, 18.335], [0.876, 7.03, 14.077], [9.71, 2.498, 18.539], [3.559, 9.966, 16.116]]}, "run_times": ["melt and quench of 2 cells with the learned potential PET-MAD, 64 runs (166 atoms): 2,075 to 5,449 s each on 4 vCPUs (AMD EPYC, Intel Xeon).", "r²SCAN relaxation, 128 runs (166 atoms): 101 to 726 s each on 16 vCPUs (AMD EPYC, Intel Xeon).", "HSE06 single point, 4 runs (166 atoms): 355 to 490 s each on 16 vCPUs (AMD EPYC)."]}